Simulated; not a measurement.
{"formula": "BaMg2Ru2O7", "space_group": "I4/mmm", "property": "orbital make-up of the electronic states", "method": {"name": "r²SCAN, with Löwdin's projections of the states", "program": "our DFT code", "known_error": "In our tests on 61 crystals, our DFT code and VASP agreed within 0.05 eV on a centre and 1 point on a share nine times in ten, but another choice of orbitals often changes a share by 10 to 60% of itself, and typically moves a centre by 0.1 eV, or by 0.3 for an early metal's d and 0.7 for a metal's p."}, "notes": ["Our DFT code projects the states on free atoms' orbitals, made orthogonal by Löwdin's method, and our own script averages over energy, so counts and shares are approximate.", "A shell's centre is the mean energy of the middle 80% of its filled states, over all its element's atoms, and its marks are the means around their 10% and 90% points. Its count includes its share of the bonds, so a formally empty shell has one too.", "What a shell has below the lowest energy that is counted, as in the 2s bands of N, O and F, is left out, so its count can be short.", "Energies are from the Fermi level, and states are counted down to −12 eV, or −17 for Ba 5p. A shell may have gaps between its marks, so its centre is a mean and needn't be a level. Weight in a distant band can pull a mark far out, and the centre too.", "Densities of states are of both spins, and are converged to about 5%, except beside narrow peaks and in dips. Those at the Fermi level are averaged over about 0.1 eV, so beside a steep edge they take in its tail.", "The rest of the states lies in shells that aren't named, such as most elements' outer s, or in no orbital, as between the atoms. Most metals' empty p shells aren't projected on, so their neighbours' counts and shares take in part of that weight.", "The empty d shell of Ba is projected on for the shares, and not for the counts.", "The d shell of Ba is wide enough to take in part of the neighbours' states, so its weight at the Fermi level can be too high.", "These states are calculated without spin–orbit coupling, which would split Ba 5p.", "The remaining notes are on the crystal's structure and ground state.", "Without a U, r²SCAN can turn an insulating oxide or halide with moments into a metal.", "r²SCAN can give a metal moments that are too large, or that the real one lacks, and can choose the wrong order."], "caution": "The crystal's structure or ground state is in some doubt; see the notes after the results.", "values": {"filled_shells": {"Ba 5p": {"electrons_per_atom": 5.9, "centre_eV": -12.36, "lower_mark_eV": -12.7, "upper_mark_eV": -10.7}, "Ru 4d": {"electrons_per_atom": 5.9, "centre_eV": -4.11, "lower_mark_eV": -7.3, "upper_mark_eV": -0.8}, "O 2p": {"electrons_per_atom": 5.1, "centre_eV": -4.45, "lower_mark_eV": -7.0, "upper_mark_eV": -2.1}}, "states_at_the_fermi_level_per_eV_per_atom": 0.15, "mean_states_per_eV_per_atom_in_ranges_from_the_fermi_level": {"−1.5 to 0 eV": 0.34, "−0.3 to 0 eV": 0.14, "0 to 0.3 eV": 0.34, "0 to 1.5 eV": 0.31}, "shares_at_the_fermi_level_percent": {"Ru 4d": 66, "O 2p": 29, "Ba 5d": 1, "the rest": 4}, "states_at_the_fermi_level_per_eV_per_atom_of_its_element": {"Ba 5d": 0.011, "Ru 4d": 0.61, "O 2p": 0.077}}, "structure": {"cell": {"a": 4.04, "c": 16.833}, "sites": [["Ba", "2a", 0, 0, 0], ["Mg", "4d", 0, 0.5, 0.25], ["Ru", "4e", 0, 0, 0.3845], ["O", "2b", 0, 0, 0.5], ["O", "4e", 0, 0, 0.2654], ["O", "8g", 0, 0.5, 0.1229]], "relaxed_in": "r²SCAN", "starting_structure": "a calculated one from the Alexandria database"}, "ground_state": {"method": "r²SCAN", "program": "our DFT code", "energy_above_hull_meV_per_atom": 68, "magnetic_order": "antiferromagnetic", "kind_of_order_is_decided_in_this_method": false}, "notes_on_the_results": {"notes": ["Within 1.5 eV of the Fermi level the density of states, per eV and atom and averaged over about 0.1 eV, is highest (0.63) at −1.30 eV. It stays above half of that from −1.43 to −0.68 eV. Within 1.5 eV of the Fermi level it is lowest (0.12) at +1.45 eV.", "The remaining notes are on the crystal's structure and ground state.", "The magnetic order is undecided, since the lowest states are too close to rank with confidence.", "The ground state leaves out spin–orbit coupling, which is strong on Ru, and can change or remove the moments, and with them the order and any gap."]}, "run_times": {"this_property": ["Our DFT code, r²SCAN single point with density of states, 2 runs (24 atoms, 243 k-points, 1,024-point k-mesh for the density of states, spin-polarised): 52 s to 2.3 min each on 16 vCPUs.", "Of these, the runs added for the analysis of the shells (methods run: r²SCAN) used 14 vCPU-minutes.", "Of these, the runs added for the analysis of the Fermi level (methods run: r²SCAN) used 36 vCPU-minutes.", "A calculation may also rest on runs that weren't added for it."]}}